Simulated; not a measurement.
{"formula": "PdAsO4", "space_group": "Pnc2", "property": "a calculation that gave no result", "of": {"calculation": "magnetocrystalline anisotropy", "settings": {"functional": "r2SCAN", "self-consistent": false}}, "method": {"name": "magnetocrystalline anisotropy, for the crystal as relaxed in r²SCAN", "program": "dft"}, "notes": ["The remaining notes are on the crystal's structure and ground state.", "r²SCAN can choose the wrong magnetic order, or give one to a crystal that really has none."], "caution": "The crystal's structure or ground state is in some doubt; see the notes after the results.", "structure": {"cell": {"a": 5.223, "b": 4.351, "c": 5.316}, "sites": [["Pd", "2a", 0, 0, 0], ["As", "2b", 0.5, 0, 0.2957], ["O", "4c", 0.2001, 0.2152, 0.26], ["O", "4c", 0.3594, 0.7493, 0.5354]], "relaxed_in": "r²SCAN", "starting_structure": "a calculated one from the Alexandria database"}, "ground_state": {"method": "r²SCAN", "program": "dft", "energy_above_hull_meV_per_atom": 105, "magnetic_order": "antiferromagnetic"}, "notes_on_the_results": {"notes": ["The anisotropy is not settled, since the spins' response to spin–orbit coupling could not be solved in second variation. Self-consistent runs, which don't need that response, weren't made.", "The remaining notes are on the crystal's structure and ground state.", "Without a U, the gap in r²SCAN of a compound with moments on an open d shell can be several times too narrow."]}, "run_times": {"this_calculation": ["r²SCAN single point with force-theorem magnetic anisotropy, stopped by an error (24 atoms, 64 k-points, spin-polarised): 80 s on 16 vCPUs (Intel Xeon).", "r²SCAN single point (24 atoms, 64 k-points, spin-polarised): 74 s on 4 vCPUs (Intel Xeon).", "pymatgen, Ewald sums of magnetic dipoles: 1 s on 4 vCPUs (AMD EPYC).", "Together these used 26 vCPU-minutes."]}}